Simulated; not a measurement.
{"formula": "Tb4FeGa12", "space_group": "Im-3m", "property": "magnetic moments under pressure", "method": {"name": "r²SCAN, from cells of slightly less and more volume with the shape and atoms relaxed, at 0 K", "program": "our DFT code", "known_error": "In our tests of r²SCAN on three strongly magnetic metals, the net moment's fall with pressure was within 12% of the measured one in two of them, but three times too small in YFe₂, and in 29 crystals whose d ln m/d ln V was 1 or more, another meta-GGA found no magnetic order in half, and typically differed by a factor of two in the rest; none of those tests used our PAW files with 4f in the core."}, "notes": ["The remaining notes are on the crystal's structure and ground state.", "Tb is calculated as trivalent, with its 4f electrons held in the core, so their moment and levels are left out. Its PAW file is pslibrary's, regenerated with an added f projector that was set by agreement with VASP.", "r²SCAN puts the magnetic metals Cr, Fe and Co too low in energy beside many of their compounds, so one that has been made can seem unstable, most of all where that element is among its competing phases.", "r²SCAN can give a metal moments that are too large, or that the real one lacks, and can choose the wrong order."], "structure": {"cell": {"a": 8.552}, "sites": [["Tb", "8c", 0.25, 0.25, 0.25], ["Fe", "2a", 0, 0, 0], ["Ga", "12d", 0.25, 0, 0.5], ["Ga", "12e", 0.2897, 0, 0]], "relaxed_in": "r²SCAN", "starting_structure": "a measured one from the Crystallography Open Database"}, "values": {"log_moment_slope_with_log_volume": 1.11, "hydrostatic_bulk_modulus_GPa": 83.7}, "ground_state": {"method": "r²SCAN", "program": "our DFT code", "energy_above_hull_meV_per_atom": 9, "magnetic_order_without_4f_moments": "ferromagnetic"}, "notes_on_the_results": {"notes": ["With 2% less and more volume (steps of 0.02 in ln V), and the shape and atoms relaxed, in the same magnetic order, the pressure changes by +1.75 and −1.60 GPa, which is a bulk modulus of 83.7 GPa.", "The integral of the spin density's size, which is 0.20 μB per atom, changes by −2.25% when squeezed and by +2.19% when stretched, so d ln m/d ln V is 1.11. The net moment changes by −0.020 and +0.023 μB per formula unit."]}, "run_times": {"this_property": ["Our DFT code, r²SCAN relaxation in a fixed cell, 3 runs (17 atoms, 7×7×7 k-mesh, spin-polarised, 3 steps): 21 to 27 s each on 16 vCPUs (AMD EPYC), summing to 73 s."]}}